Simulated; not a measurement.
{"material": "amorphous SiO₂/largely crystalline HfO₂ with an oxide layer of 50% Bi and 50% Rb", "family": "dipole layers between amorphous silica and largely crystalline hafnia", "design": {"dopant": "Rb", "codopant": "Bi", "share": 50}, "added_cations_1e14_per_cm2": {"Bi": 3.63, "Rb": 3.63}, "method": "Learned potentials made this structure. NEP89 quenched the two films, and PET-MAD relaxed them, and then, with every mass set to 25 u, melted the middle of the stack at 5000 K, held it at 3200 K for 4.5 ps, cooled it to 1400 K in 9 ps and then to 100 K, and relaxed it. r²SCAN at 500 eV (PAW, Γ point, dipole correction) then relaxed it for up to 12 steps, towards 0.12 eV/Å. Atoms tagged 0 stayed where the potentials put them, and those tagged 2 moved as one body. The undoped stacks' and crystalline oxides' values were calculated beforehand in the DFT code, with the same PAW files. A threshold shift is the vacuum step of a blank, which is the same stack with a layer of HfO₂, less this stack's.", "check_against_measurements": "This method missed its check: for six elements, differences between mean shifts were 0.32 V off, where 0.25 was allowed and predicting no change gives 0.44. That supports a large change's direction, and not its size. The other quantities are unchecked. No measured shift was compared for Bi. No measured shift was compared for Rb.", "limits": "There is no silicon channel, gate metal or fixed charge, and the layer was put at the interface by hand. The potentials have no explicit long-range electrostatics. PET-MAD's energies favour large dipoles more than r²SCAN's do, so it probably exaggerates differences between layers. The slab's free faces can set its gap. The melt's height is fixed by an assumed volume for each oxide, which the added thickness mostly repeats.", "note": "This is one small glass. Its step scatters from glass to glass by 0.6 to 1.2 V, depending on the layer, so only the mean of many is a prediction. A state's shares are as the DFT code divides it among the atoms, and another division would give other shares.", "zero_of_the_shifts": "The blank only adds HfO₂ to HfO₂, which should shift nothing, yet its vacuum step lies 0.26 ± 0.05 V from that of the stack with no layer, for an unknown cause. So the zero of these shifts is unsure by about that much, and those from the blank were mostly more negative than the measured ones.", "threshold_shift_of_all_cells_V": {"mean": -1.422, "standard_error": 0.084, "cells": 125, "mean_from_the_stack_with_no_layer": -1.171}, "r2SCAN": {"vacuum_step_hafnia_less_silica_eV": 1.316, "slab_gap_eV": 2.813, "highest_filled_state_shares": {"Si": 0.0, "O": 0.75, "Hf": 0.04, "Bi": 0.2, "Rb": 0.01}, "lowest_empty_state_shares": {"Si": 0.04, "O": 0.44, "Hf": 0.0, "Bi": 0.49, "Rb": 0.03}, "threshold_shift_V": -1.713, "largest_force_left_eV_per_angstrom": 0.05, "dopants": {"Bi": {"effective_coordination_number": 3.42, "oxygen_bond_angstrom": 2.166, "share_of_its_oxygens_on_Si": 0.31, "share_of_its_oxygens_on_Hf": 0.62}, "Rb": {"effective_coordination_number": 6.4, "oxygen_bond_angstrom": 2.913, "share_of_its_oxygens_on_Si": 0.54, "share_of_its_oxygens_on_Hf": 0.46}}, "Si_O_Si_bridges": 44, "oxygens_on_one_Si": 8, "O_O_bonds": 0}, "structure_from_the_learned_potentials": {"cell_angstrom": [10.5, 10.5, 30.0], "elements": "Si O O Si Si Si Si O O Si Si O Si O O O O O O Si O O Si O O O O Si O Si O Si O O O O O O Si O O O Si O Si O Si Si O Si O Si Si O O Si O O O O O O O Si O Si O O O O O O O O O O Hf O O O O O O Hf Hf O Hf Hf Hf Hf O Hf O O Hf Hf Hf O O O O O O Hf Hf O O O O O O O Hf O O Hf O O O O O Hf O Hf O O O O O O O Hf O Hf O Hf Hf O O O Hf O Hf Hf Bi O Rb O O Rb O O Bi O O Rb O Rb Bi Bi", "tags": "1110011111001010100011011001101010001010101110000111001010011011011101011112112112111111121112112111212211211121221112212111221212211211211122111111111111111111", "positions_angstrom": [[10.458, 6.264, 12.961], [3.352, 4.679, 10.418], [2.606, 8.578, 13.239], [3.596, 3.694, 6.391], [5.059, 10.08, 8.21], [6.022, 2.804, 11.88], [9.506, 9.216, 13.444], [6.774, 10.436, 15.968], [9.437, 4.971, 12.894], [2.936, 10.178, 13.544], [6.963, 6.134, 7.978], [6.933, 4.547, 8.268], [0.47, 9.782, 10.59], [4.485, 0.013, 5.0], [4.868, 3.797, 12.323], [4.47, 0.942, 7.514], [1.766, 0.195, 10.419], [0.477, 1.61, 7.658], [4.698, 9.013, 7.063], [1.615, 8.083, 6.849], [2.287, 3.862, 12.848], [10.292, 5.984, 9.07], [4.222, 6.594, 6.343], [8.906, 7.678, 10.556], [8.575, 4.005, 10.355], [10.227, 4.294, 7.0], [6.672, 10.283, 8.377], [2.787, 7.019, 13.731], [3.619, 0.249, 12.138], [5.058, 1.201, 5.997], [7.394, 3.428, 12.592], [3.952, 9.093, 5.599], [9.935, 10.452, 9.501], [4.401, 7.62, 5.063], [2.312, 8.982, 5.64], [0.42, 6.954, 6.777], [8.018, 9.8, 13.226], [8.428, 6.353, 7.275], [3.057, 3.569, 9.297], [5.656, 6.439, 7.086], [0.849, 8.309, 10.059], [4.059, 3.789, 7.938], [3.334, 0.56, 10.579], [3.377, 2.093, 9.996], [7.464, 3.383, 9.263], [4.502, 2.638, 5.546], [7.608, 0.792, 7.478], [0.862, 3.185, 7.475], [8.03, 2.126, 8.35], [7.332, 7.287, 10.751], [1.619, 0.531, 13.848], [10.38, 7.047, 10.239], [9.959, 5.845, 7.516], [2.048, 3.235, 6.374], [6.481, 8.461, 11.428], [10.395, 0.1, 7.911], [6.747, 7.019, 9.288], [1.39, 3.783, 8.901], [3.802, 5.15, 5.742], [4.338, 10.086, 9.676], [6.01, 1.256, 12.315], [8.996, 0.065, 7.049], [9.554, 7.57, 13.351], [3.423, 4.589, 12.081], [0.916, 9.347, 7.65], [8.226, 4.611, 11.866], [6.288, 2.839, 10.245], [3.625, 6.158, 12.612], [6.688, 1.162, 6.162], [0.516, 6.254, 11.461], [2.917, 7.122, 7.258], [7.294, 5.93, 11.659], [3.43, 7.625, 21.449], [3.754, 5.306, 20.259], [5.813, 4.959, 18.125], [6.799, 0.269, 25.0], [7.643, 5.659, 17.29], [4.179, 2.112, 17.846], [8.729, 6.046, 23.36], [6.373, 1.291, 19.892], [1.517, 3.442, 20.295], [9.993, 4.005, 22.618], [1.379, 2.876, 17.708], [8.356, 1.174, 19.05], [5.719, 5.908, 20.138], [7.411, 9.718, 18.57], [2.508, 1.913, 19.072], [2.285, 6.823, 19.929], [0.198, 2.358, 21.582], [5.326, 5.846, 23.869], [6.848, 8.528, 20.908], [5.689, 2.219, 21.915], [9.43, 0.602, 17.435], [3.639, 9.437, 23.828], [5.496, 9.771, 19.98], [10.392, 5.95, 22.099], [7.665, 7.624, 22.654], [4.016, 2.554, 20.576], [9.207, 7.566, 21.278], [3.974, 10.403, 21.02], [6.711, 4.847, 24.843], [1.986, 0.327, 18.007], [0.431, 7.546, 23.124], [5.559, 9.888, 23.809], [4.964, 0.718, 16.264], [4.948, 7.67, 19.275], [7.473, 2.712, 22.91], [6.245, 6.178, 22.07], [9.842, 8.567, 18.089], [2.286, 8.235, 18.407], [2.051, 2.509, 22.744], [9.454, 10.095, 20.21], [2.803, 0.58, 22.572], [6.124, 7.916, 23.98], [2.004, 5.604, 18.182], [8.357, 9.486, 16.628], [1.049, 8.436, 20.577], [6.444, 0.301, 22.192], [4.685, 4.132, 22.846], [9.488, 2.515, 19.968], [3.572, 6.577, 24.372], [3.023, 4.063, 21.764], [5.424, 2.399, 15.455], [0.798, 9.681, 19.069], [8.607, 9.303, 23.271], [9.951, 0.837, 22.715], [0.387, 5.881, 20.144], [8.963, 2.433, 24.949], [9.81, 9.571, 15.015], [1.899, 5.672, 22.337], [4.519, 1.323, 23.396], [0.531, 4.441, 18.651], [7.592, 6.403, 19.288], [8.241, 0.961, 23.83], [9.476, 5.022, 17.546], [10.272, 9.325, 22.072], [8.365, 4.088, 24.045], [6.242, 3.892, 20.535], [1.392, 0.817, 20.584], [10.331, 9.779, 12.092], [2.522, 7.704, 23.127], [1.517, 9.636, 22.876], [5.696, 3.041, 18.798], [8.416, 8.204, 19.518], [4.116, 8.056, 17.351], [7.735, 7.553, 16.64], [6.19, 7.203, 14.096], [7.29, 4.8, 15.55], [4.751, 10.009, 18.015], [0.624, 7.084, 16.332], [1.258, 6.326, 13.892], [3.924, 10.264, 14.856], [0.656, 1.194, 15.777], [3.446, 6.941, 15.169], [7.36, 2.518, 17.774], [3.252, 4.152, 15.694], [9.878, 2.429, 14.852], [0.35, 2.392, 12.148], [7.589, 2.737, 15.369], [7.316, 10.41, 11.372]]}, "structure_after_r2SCAN": {"cell_angstrom": [10.5, 10.5, 30.0], "elements": "Si O O Si Si Si Si O O Si Si O Si O O O O O O Si O O Si O O O O Si O Si O Si O O O O O O Si O O O Si O Si O Si Si O Si O Si Si O O Si O O O O O O O Si O Si O O O O O O O O O O Hf O O O O O O Hf Hf O Hf Hf Hf Hf O Hf O O Hf Hf Hf O O O O O O Hf Hf O O O O O O O Hf O O Hf O O O O O Hf O Hf O O O O O O O Hf O Hf O Hf Hf O O O Hf O Hf Hf Bi O Rb O O Rb O O Bi O O Rb O Rb Bi Bi", "tags": "1110011111001010100011011001101010001010101110000111001010011011011101011112112112111111121112112111212211211121221112212111221212211211211122111111111111111111", "positions_angstrom": [[10.585, 6.211, 12.901], [3.436, 4.665, 10.385], [2.772, 8.55, 13.18], [3.596, 3.694, 6.391], [5.059, 10.08, 8.21], [6.113, 2.771, 11.898], [9.642, 9.13, 13.412], [7.012, 10.271, 15.923], [9.572, 4.912, 12.809], [3.081, 10.143, 13.526], [6.963, 6.134, 7.978], [6.933, 4.547, 8.268], [0.543, 9.756, 10.56], [4.485, 0.013, 5.0], [4.954, 3.765, 12.325], [4.47, 0.942, 7.514], [1.816, 0.186, 10.379], [0.477, 1.61, 7.658], [4.698, 9.013, 7.063], [1.615, 8.083, 6.849], [2.362, 3.866, 12.785], [10.314, 5.968, 9.055], [4.222, 6.594, 6.343], [8.97, 7.676, 10.515], [8.631, 3.982, 10.302], [10.227, 4.294, 7.0], [6.672, 10.283, 8.377], [2.934, 6.994, 13.671], [3.705, 0.268, 12.106], [5.058, 1.201, 5.997], [7.506, 3.393, 12.557], [3.952, 9.093, 5.599], [9.973, 10.438, 9.504], [4.401, 7.62, 5.063], [2.312, 8.982, 5.64], [0.42, 6.954, 6.777], [8.176, 9.779, 13.203], [8.428, 6.353, 7.275], [3.066, 3.559, 9.294], [5.656, 6.439, 7.086], [0.917, 8.296, 9.988], [4.059, 3.789, 7.938], [3.373, 0.56, 10.567], [3.398, 2.085, 9.967], [7.476, 3.383, 9.26], [4.502, 2.638, 5.546], [7.608, 0.792, 7.478], [0.862, 3.185, 7.475], [8.03, 2.126, 8.35], [7.404, 7.269, 10.748], [1.773, 0.475, 13.871], [10.445, 7.044, 10.209], [9.959, 5.845, 7.516], [2.048, 3.235, 6.374], [6.576, 8.438, 11.454], [10.395, 0.1, 7.911], [6.778, 7.018, 9.292], [1.39, 3.783, 8.901], [3.802, 5.15, 5.742], [4.352, 10.069, 9.663], [6.117, 1.22, 12.317], [8.996, 0.065, 7.049], [9.63, 7.488, 13.258], [3.525, 4.574, 12.042], [0.916, 9.347, 7.65], [8.325, 4.574, 11.825], [6.326, 2.823, 10.252], [3.754, 6.138, 12.536], [6.688, 1.162, 6.162], [0.624, 6.247, 11.396], [2.917, 7.122, 7.258], [7.395, 5.898, 11.631], [3.747, 7.424, 21.361], [4.078, 5.132, 20.172], [6.121, 4.796, 18.05], [7.122, 0.082, 24.921], [7.937, 5.507, 17.232], [4.469, 1.982, 17.768], [9.052, 5.858, 23.281], [6.72, 1.162, 19.847], [1.859, 3.245, 20.226], [10.316, 3.818, 22.54], [1.648, 2.649, 17.654], [8.672, 1.027, 19.01], [6.033, 5.764, 20.075], [7.713, 9.57, 18.528], [2.842, 1.714, 19.034], [2.581, 6.614, 19.844], [0.536, 2.177, 21.537], [5.649, 5.658, 23.791], [7.166, 8.345, 20.841], [6.012, 2.058, 21.858], [9.701, 0.462, 17.371], [3.962, 9.25, 23.749], [5.855, 9.634, 19.929], [10.708, 5.766, 22.039], [7.988, 7.436, 22.575], [4.357, 2.392, 20.481], [9.528, 7.378, 21.201], [4.302, 10.252, 20.927], [7.034, 4.66, 24.765], [2.314, 0.132, 17.959], [0.754, 7.359, 23.045], [5.882, 9.701, 23.731], [5.225, 0.609, 16.186], [5.289, 7.541, 19.171], [7.796, 2.525, 22.831], [6.566, 6.002, 21.991], [10.133, 8.419, 18.009], [2.597, 8.036, 18.323], [2.374, 2.321, 22.666], [9.78, 9.929, 20.14], [3.126, 0.393, 22.494], [6.447, 7.729, 23.901], [2.281, 5.373, 18.125], [8.606, 9.328, 16.577], [1.351, 8.222, 20.494], [6.767, 0.114, 22.114], [5.008, 3.945, 22.768], [9.844, 2.359, 19.879], [3.895, 6.39, 24.293], [3.347, 3.895, 21.69], [5.703, 2.274, 15.381], [1.118, 9.487, 19.012], [8.93, 9.116, 23.192], [10.274, 0.65, 22.636], [0.681, 5.669, 20.079], [9.286, 2.245, 24.87], [9.988, 9.428, 14.962], [2.222, 5.484, 22.258], [4.842, 1.136, 23.317], [0.8, 4.229, 18.614], [7.902, 6.255, 19.207], [8.564, 0.774, 23.752], [9.752, 4.836, 17.517], [10.596, 9.137, 22.016], [8.688, 3.901, 23.966], [6.558, 3.76, 20.464], [1.722, 0.619, 20.527], [10.462, 9.714, 12.07], [2.845, 7.517, 23.049], [1.84, 9.448, 22.797], [5.989, 2.897, 18.754], [8.734, 8.042, 19.465], [4.442, 7.993, 17.3], [8.0, 7.396, 16.555], [6.364, 7.04, 14.116], [7.592, 4.632, 15.49], [5.06, 9.92, 17.977], [0.886, 6.871, 16.31], [1.394, 6.324, 13.807], [4.138, 10.203, 14.779], [0.914, 1.166, 15.909], [3.607, 6.868, 15.096], [7.655, 2.354, 17.703], [3.56, 4.067, 15.672], [10.199, 2.526, 15.04], [0.431, 2.308, 12.322], [7.899, 2.579, 15.372], [7.422, 10.38, 11.385]]}, "run_times": ["melt and quench of 2 cells with the learned potential PET-MAD, 64 runs (160 atoms): 1,852 to 6,949 s each on 4 vCPUs (AMD EPYC, Intel Xeon).", "r²SCAN relaxation, 125 runs (160 atoms): 99 to 931 s each on 16 vCPUs (AMD EPYC, Intel Xeon).", "HSE06 single point, 3 runs (160 atoms): 389 to 431 s each on 16 vCPUs (AMD EPYC)."]}